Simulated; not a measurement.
{"formula": "HfSnO4", "space_group": "Cmmm", "property": "refractive index and optical absorption", "method": {"name": "r²SCAN by independent particles, moved to HSE06's gap, without excitons, local fields, phonons or spin–orbit coupling", "program": "dft", "known_error": "In our tests on 54 crystals with direct gaps over 1.2 eV, it missed the refractive index measured below the gap by 3% on average, while Abbe numbers were about a quarter too high, and absorption near the edge was often only half the measured."}, "notes": ["The remaining notes are on the crystal's structure and ground state.", "The gap in r²SCAN is typically 20 to 30% too narrow, by our tests."], "structure": {"cell": {"a": 6.779, "b": 6.831, "c": 3.201}, "sites": [["Hf", "2a", 0, 0, 0], ["Sn", "2c", 0.5, 0, 0.5], ["O", "4h", 0.1957, 0, 0.5], ["O", "4i", 0, 0.3062, 0]], "relaxed_in": "r²SCAN", "starting_structure": "a calculated one, made by putting other elements into a structure from the Materials Project or the Crystallography Open Database and relaxing it with the learned potential PET-OMat"}, "values": {"refractive_index_at_long_wavelengths": 1.97, "electronic_permittivity": 3.87, "refractive_index_at_589_nm": 2.0, "refractive_index_at_589_nm_by_polarisation": {"along a": 1.96, "along b": 1.97, "along c": 2.07}, "birefringence_at_long_wavelengths": 0.105, "birefringence_at_589_nm": 0.107, "abbe_number": 43, "onset_of_direct_absorption_at_1_per_μm_eV": 4.76, "onset_above_band_gap_eV": 0.65, "onset_of_direct_absorption_at_10_per_μm_eV": 6.27, "direct_absorption_at_589_nm_per_μm": 0, "efficiency_of_an_ideal_solar_cell_0.5_μm_thick_by_direct_absorption_percent": 0.0}, "ground_state": {"method": "r²SCAN", "program": "dft", "energy_above_hull_meV_per_atom": 26, "magnetic_order": "none"}, "notes_on_the_results": {"notes": ["Every transition is moved up by 1.07 eV, which makes the least direct gap 4.12 eV, as in HSE06. That is also its band gap.", "The transition across r²SCAN's least direct gap, at Γ, is forbidden or nearly so: its Kane energy 2|p|²/m is under 0.01 eV. The first transition at that point whose mean Kane energy is 1 eV or more lies 0.62 eV higher.", "Direct absorption that is under 1 per μm, but can still matter in a thick piece, begins at the least direct gap of 4.12 eV.", "Some polarisation reaches 1 per μm at 4.74 eV, and at 5.30 eV all of them do, a spread of 0.56 eV. By axis, it is first reached at 4.76 eV along a, 4.74 eV along b and 5.30 eV along c.", "Up to 11 eV, the mean ε₂, smoothed, has a peak of 7.0 at 8.1 eV.", "The onsets share the error of HSE06's gap. In our tests on crystals other than halides to which it gave 4 to 6 eV, HSE06 missed 14 measured band gaps by 0.4 eV on average, nearly always too narrow, and 28 edges of absorption by as much, either way."]}, "run_times": {"this_property": ["HSE06 single point (6 atoms, 64 k-points): 5 s on 16 vCPUs (AMD EPYC).", "r²SCAN single point with independent-particle optics, 2 runs (6 atoms, 192 k-points): 6 s (1 k-point for the optics, 15 empty bands) and 90 s (23 empty bands) on 4 vCPUs (AMD EPYC).", "Together these used 7.7 vCPU-minutes."]}}